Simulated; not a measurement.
{"formula": "Ti3Ta2MoB4", "space_group": "Amm2", "property": "electric field gradients and quadrupole couplings", "method": {"name": "r²SCAN", "program": "dft", "known_error": "In our tests on 74 crystals, 83 quadrupole couplings of various elements lay typically 10% from the measured ones, and within 25% four times in five, though small ones can be far off."}, "notes": ["The gradients are for atoms at rest. Vzz is the tensor's principal value of largest size. A coupling is the size of eQVzz/h, for the isotope's tabulated quadrupole moment Q (Stone, IAEA, INDC(NDS)-0833, 2021). A site's number counts its element's sites in the structure's order.", "Spin–orbit coupling is left out, which can move the gradients at and beside Ta. In our tests it moved some heavy elements' by next to nothing, and Bi's in Bi₂Se₃ by over half."], "caution": "Some of these results are doubtful; see the notes after them.", "structure": {"cell": {"a": 3.206, "b": 8.542, "c": 8.613}, "sites": [["Ti", "2a", 0, 0, 0], ["Ti", "4e", 0.5, 0.2478, 0.4251], ["Ta", "4d", 0, 0.1791, 0.6756], ["Mo", "2a", 0, 0, 0.3557], ["B", "2b", 0.5, 0, 0.5675], ["B", "2b", 0.5, 0, 0.7836], ["B", "4e", 0.5, 0.1052, 0.1784]], "relaxed_in": "r²SCAN", "starting_structure": "a calculated one, made by putting other elements into a structure from the Materials Project or the Crystallography Open Database and relaxing it with the learned potential PET-OMat"}, "values": {"sites": {"Ti1": {"Vzz_1e21_V_per_m2": -0.13, "asymmetry": 0.73, "isotope": "49Ti", "quadrupole_coupling_size_MHz": 0.755, "highest_NQR_line_MHz": 0.153}, "Ti2": {"Vzz_1e21_V_per_m2": 1.62, "asymmetry": 0.95, "isotope": "49Ti", "quadrupole_coupling_size_MHz": 9.7, "highest_NQR_line_MHz": 1.88}, "Ta": {"Vzz_1e21_V_per_m2": 16.3, "asymmetry": 0.34, "isotope": "181Ta", "quadrupole_coupling_size_MHz": 1251, "highest_NQR_line_MHz": 265}, "Mo": {"Vzz_1e21_V_per_m2": 2.95, "asymmetry": 0.05, "isotope": "95Mo", "quadrupole_coupling_size_MHz": 1.57, "highest_NQR_line_MHz": 0.471}, "B1": {"Vzz_1e21_V_per_m2": -0.24, "asymmetry": 0.95, "Vzz_axis": "along b", "isotope": "11B", "quadrupole_coupling_size_MHz": 0.233, "highest_NQR_line_MHz": 0.133}, "B2": {"Vzz_1e21_V_per_m2": 0.23, "asymmetry": 0.54, "Vzz_axis": "along c (towards a neighbouring B)", "isotope": "11B", "quadrupole_coupling_size_MHz": 0.226, "highest_NQR_line_MHz": 0.118}, "B3": {"Vzz_1e21_V_per_m2": 0.22, "asymmetry": 0.91, "Vzz_axis": "along a", "isotope": "11B", "quadrupole_coupling_size_MHz": 0.22, "highest_NQR_line_MHz": 0.124}}}, "ground_state": {"method": "r²SCAN", "program": "dft", "energy_above_hull_meV_per_atom": 53, "magnetic_order": "none"}, "notes_on_the_results": {"notes": ["By Löwdin's projections, B1's p orbital along the axis of Vzz holds 0.95 electrons, and the two across it 0.89 each on average; B2's p orbital along the axis of Vzz holds 0.88 electrons, and the two across it 0.95 each on average; B3's p orbital along the axis of Vzz holds 0.90 electrons, and the two across it 0.93 each on average. These counts move charge from anions to cations, so they compare only between sites with like neighbours, and to about 0.03 electron. In our tests an imbalance of under 0.2 electron followed the gradient poorly.", "At Ti1, Ti2, Ta and Mo, a coarser mesh of k-points may change the gradient by up to a quarter, or by 0.04 × 10²¹ V/m² where it is small.", "Where the asymmetry is near 1, Vzz's sign and axis say little."]}, "run_times": {"this_property": ["r²SCAN single point with electric field gradients, 2 runs (10 atoms): 17 s (1,584 k-points) and 24 s (3,328 k-points) on 16 vCPUs (AMD EPYC).", "r²SCAN single point (10 atoms, 704 k-points): 32 s on 4 vCPUs (AMD EPYC).", "Together these used 13 vCPU-minutes."]}}